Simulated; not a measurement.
{"property": "adsorption energy", "adsorbate": "NO2", "adsorbate_name": "nitrogen dioxide", "adsorbate_formula": "NO2", "surface": "α-cristobalite SiO₂(101) with 4.9 single silanols per nm²", "series": ["Adsorption of oxidants on α-cristobalite SiO₂(101) with 4.9 single silanols per nm², changing the oxidant", "Adsorption of NO2 on the metals, nitrides and oxides that meet in selective deposition, changing the surface"], "definition": "The energy of the slab with one adsorbate, less those of the relaxed clean slab and the free adsorbate, so that a negative one means binding. It has no zero-point, thermal or spin–orbit term.", "method": "Plane-wave PAW DFT, with a dipole correction and Gaussian smearing of 0.01 eV, extrapolated to none. r²SCAN+rVV10 relaxed the slabs at a cutoff of 570 eV with the Γ point. rev-vdW-DF2, RPBE-D3, HSE06-D3 and ωB97M-V are self-consistent single points on those structures, at 510 eV (570 for ωB97M-V). D3 is the dftd3 library's, with zero damping for RPBE and Becke–Johnson damping for HSE06. The free adsorbate is in a box, at Γ. The DFT code's cutoffs are the middle of a smooth edge, and its single points have its search for lower electronic states. Its runs with the adsorbate are spin-polarised, with the total moment held.", "slab": "The slab was cut from the bulk crystal, with two sheets of tetrahedra. Its lowest layers are held at the bulk's places, and their cut bonds are capped with H. Its top was annealed with the learned potential PET-MAD-S 1.6, and r²SCAN+rVV10 then chose among several forms. Its cell has 64 O, 32 Si and 16 H, and one adsorbate on one side, which is 0.61 per nm².", "search": "The learned potential PET-MAD with D3 proposed poses from 80 starts and 24 further moves. DFT took a few steps in 11 trials, and went on to relax 5. The search was for the whole molecule, and didn't look for its reactions, whose products may lie much lower. Starts were put in contact, so a barrier may lie between the gas and a structure here.", "known_errors": "Against 14 measured energies of small molecules on hydroxylated silica, r²SCAN+rVV10 failed our check. It missed them by 0.51 eV on average (95% of their mean), mostly binding too strongly, and changes between like cases by 0.30 eV (326%). The other methods' errors in the energies were 83% in rev-vdW-DF2, 78% in RPBE-D3, 101% in HSE06-D3 and 93% in ωB97M-V. All but one of those cases set a powder against the best site of a small patch of glass, which has deep hollows and strained Si. They leave out additions across a Si–O bond, by a rule made after the first results. On quartz, the one crystal, r²SCAN+rVV10's error was 5%. None of those adsorbates was a radical or a reactive fragment. In 76 adsorptions of molecules on silicon and, less often, its oxide and nitride, mostly weak ones, the mean differences from our values corrected to CCSD(T) were 8% (0.05 eV) for r²SCAN+rVV10, 10% for rev-vdW-DF2, 12% for ωB97M-V, 15% for RPBE-D3 and 17% for HSE06-D3. In 70 random cases, two searches that were at least as thorough as this one differed by over 0.05 eV in five (by up to 1.2 eV, or about 50%), and in a sixth only one of them found a minimum with the molecule whole. So a lower structure is missed in a few per cent or more. In 25 cases, 1.3 to 2 times the area moved the energy by 0.02 eV on average (1%), and 0.19 at most. In 27 cases on nine crystalline faces, a slab half as thick again moved it by 0.01 eV on average (1%) and 0.08 at most, but on rutile TiO₂(110) the thickness moved it by up to 0.3 eV (12%).", "adsorption_energy_eV": {"r²SCAN+rVV10": -0.27, "rev-vdW-DF2": -0.2, "RPBE-D3": -0.18, "HSE06-D3": -0.24, "ωB97M-V": -0.26}, "agreement": "The 5 functionals agree on the sign. They span 0.09 eV, or 33% of r²SCAN+rVV10's value.", "in_r²SCAN+rVV10": {"geometry": {"about": "A bond here is a distance within 0.4 Å of the sum of two covalent radii, or 0.3 Å with H.", "binding": "No atom of it is within bonding distance of the surface. It accepts 1 hydrogen bond.", "hydrogen_bonds_ang": [{"surface O–H···O": 2.07}], "height_of_its_lowest_N_over_the_outermost_O_ang": 0.81, "its_most_changed_bonds_free_and_adsorbed_ang": {"N–O": [[1.192, 1.199], [1.192, 1.186]]}, "largest_move_in_the_slab_but_for_H_ang": {"O": 0.34}, "shortest_distance_to_its_periodic_images_ang": 11.48}, "parts_of_the_energy_eV": {"straining_the_slab": 0.06, "straining_the_adsorbate": 0.0, "joining_the_two_in_those_shapes": -0.33}, "rVV10's_term_within_the_whole_eV": -0.13, "bader_charges_e": {"net_on_the_adsorbate's_atoms": 0.0, "at_its_closest_bonds_before_and_after": {"surface H (which had bonds to 1 O)": [0.62, 0.62], "adsorbate O (which had bonds to 1 N)": [-0.37, -0.4]}}, "dipole_of_the_free_adsorbate_debye": 0.3, "shift_of_the_vacuum_level_on_adsorption_eV": -0.07, "moments_muB": {"free_adsorbate": 1.0, "clean_slab": 0.0, "slab_with_the_adsorbate": 1.0, "of_which_on_the_adsorbate_by_hirshfeld": 0.98}, "vibrations": {"about": "Harmonic and unscaled. The slab is fixed. Modes against the surface are rough, and those under 100 cm⁻¹ aren't listed.", "free_per_cm": [1695, 1381, 769], "adsorbed_per_cm": [1695, 1381, 775, 110, 104], "change_of_zero_point_energy_on_adsorption_eV": 0.03}, "other_relaxed_structures": [{"binding": "No atom of it is within bonding distance of the surface, and it has no ordinary hydrogen bond.", "energy_from_the_same_zero_eV": -0.25}], "structure": {"about": "In Å, from the slab's nearest atom, with z along the outward normal.", "cell_ang": [[12.857, 0.0, 0.0], [-2.052, 12.692, 0.0], [0.0, 0.0, 25.0]], "adsorbate": ["O -1.27 -1.30 0.98", "N -1.84 -2.20 0.44", "O -2.61 -3.03 0.81"], "nearest_atoms_of_the_slab": ["H 0.00 0.00 0.00", "H -5.04 -3.45 -0.24", "O 0.38 0.47 -0.75", "O -5.39 -2.57 -0.39", "O -3.73 -0.87 -1.70", "O -1.63 -5.76 -0.40", "O -2.60 -4.17 -2.17", "O -0.03 -4.03 -1.71", "O -1.25 -0.73 -2.54", "H -3.94 -5.95 -0.38", "Si -1.29 -5.04 -1.81", "Si 0.27 -0.28 -2.19", "Si -5.02 -1.84 -1.81", "Si -2.72 -0.08 -2.69"]}}, "orbital_levels_from_the_vacuum_eV": {"about": "A thin slab's edges differ from a thick crystal's, and may be those of either face. An empty level within 1.2 eV of the vacuum is left out.", "r²SCAN+rVV10": {"clean_slab_over_the_whole_zone": {"highest_filled": -8.31, "lowest_empty": -1.59}, "free_adsorbate": {"highest_filled": -6.93, "lowest_empty": -4.69}, "with_the_adsorbate_on_the_mesh": {"highest_filled": -7.47, "lowest_empty": -5.25, "shares_of_those_on_the_adsorbate": [0.97, 0.98]}}, "HSE06": {"clean_slab_over_the_whole_zone": {"highest_filled": -9.17, "lowest_empty": -1.4}, "free_adsorbate": {"highest_filled": -8.0, "lowest_empty": -4.28}, "with_the_adsorbate_on_the_mesh": {"highest_filled": -8.51, "lowest_empty": -4.77, "shares_of_those_on_the_adsorbate": [0.97, 0.97]}}}, "runs_below": "They are those on the slab with its adsorbate, and any that ran out of memory. The references' had like inputs, and are left out with their warnings. The first steps were stopped after six on purpose, which the DFT code can call a failure.", "run_times": ["search for poses with the learned potential PET-MAD-S 1.6.0 and D3 (115 atoms): 922 s on 16 vCPUs (Intel Xeon).", "r²SCAN+rVV10 first steps from several poses in the DFT code, 3 runs (115 atoms): 260 to 474 s each on 8 vCPUs (AMD EPYC).", "r²SCAN+rVV10 relaxation, 5 runs (115 atoms): 54 to 322 s each on 8 vCPUs (AMD EPYC).", "r²SCAN+rVV10 forces at displaced structures, for vibrations, in the DFT code (115 atoms): 1,113 s on 8 vCPUs (AMD EPYC).", "r²SCAN+rVV10 single point, 3 runs (115 atoms): 221 to 419 s each on 8 vCPUs (AMD EPYC).", "rev-vdW-DF2 and RPBE single points (115 atoms): 279 s on 8 vCPUs (AMD EPYC).", "HSE06 single point (115 atoms): 32 s on one H200.", "ωB97M-V single point (115 atoms): 54 s on one H200."]}